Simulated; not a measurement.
{"step": "CCHC(O)CHC* → CCHCO* + CHC*", "face": "Rh(211)", "about": "Part of a network of reactions for the thermal atomic layer deposition of Rh on itself. The slab was cut from the crystal at rev-vdW-DF2's lattice (a = 3.811 Å), and is 8.4 Å thick, with its lowest 50% of atoms held. It has (111) terraces three atoms wide, between (100) steps. In rev-vdW-DF2's tests of this slab with Cl, CO and an adatom, a finer k-mesh than the energies' moved an energy of adsorption by up to 0.02 eV (1.3%), a wider cell (where the site was the same) by 0.006 eV (0.4%), and more held layers by 0.03 eV (1.7%), where the percentages are of those energies' mean size. The clean slab has no moment in rev-vdW-DF2, but r²SCAN+rVV10 has a magnetic state that is 2 meV an atom lower, which isn't used.", "method": "Plane-wave PAW DFT in our DFT code. rev-vdW-DF2 made the structures and vibrations, from starts that learned potentials proposed, and r²SCAN+rVV10, optB88-vdW and RPBE are single points on those structures. optB88-vdW is close kin to rev-vdW-DF2, so their agreement shows little, and RPBE has no dispersion, so it binds large fragments too weakly. A star marks what is adsorbed. Each fragment is alone in its cell on a clean face, where a film that grows is crowded and rough. Energies are electronic, with no zero-point energy unless they say so. The slab is Rh72, with its lowest 36 atoms held, in a cell of 1.07 nm² by 25 Å, with a dipole correction. Its k-mesh is 2×2 shifted for structures and 3×3 for energies, which are extrapolated from a Gaussian smearing of 0.2 eV. Each energy had a search for lower electronic states. rev-vdW-DF2's also tested for a magnet, and the other methods have spin only where it found one. Wavenumbers are with the slab held still, so by the reduced mass the stretch of a bond to one of its atoms is too low, by up to about half where that atom is much the lighter. Reactants and products are each at their lowest found, and apart, from runs that aren't among those timed here. Atoms count as bonded within 1.22 times the sum of their covalent radii plus 0.1 Å, and hollows of different stacking aren't told apart.", "search": "The learned potential PET-MAD began 18 scans and 40 guesses with the bonds half made, and refined the lowest, which it also tried at 24 other places. Another learned potential climbed from 32 copies of the lowest tops. DFT tried 1 of the lowest paths, and a lower one may exist. Moves between sites and conformers are taken to be faster than the step. One calculator jumped between all these structures, which is the likely cause of any warning on its trajectory's energy.", "known_errors": ["Against 15 barriers of small molecules on Ru, Rh, Ir and NiAl, derived from measurements (three are those of functionals that match molecular beams, one of them RPBE), the mean absolute error was 0.41 eV (46% of the mean size) in rev-vdW-DF2, 0.50 (55%) in r²SCAN+rVV10, 0.35 (39%) in optB88-vdW and 0.16 (18%) in RPBE. On average rev-vdW-DF2 put the 7 from the gas 0.56 eV (77%) too low, the 5 splittings on the surface 0.29 eV (31%) too low and the 3 recombinations 0.28 eV (22%) too high. In rev-vdW-DF2, 29 differences between them of over 0.2 eV (0.87 on average) were 58% off, and 86% had the right sign. So rev-vdW-DF2 missed our pass mark (0.2 eV and 25%, with differences under 50% off and 85% right in sign). RPBE met it. Trends between faces are barely tested. No measured case had a halogen, a precursor or a large ligand, or was on Mo or a silicide.", "A random 162 steps were searched again on PET-MAD alone, about three times as hard and from another seed. In rev-vdW-DF2 its top was over 0.1 eV lower (about 14% of a typical barrier) in 24, and that much higher in 11. Only 10 of the lower ones were converged saddles that lead to the products, and those were at most 0.5 eV lower.", "As a test of the program alone, VASP made r²SCAN+rVV10 single points on the same structures for 1099 steps of smaller fragments without spin. Its barriers differed from our DFT code's by a mean 0.004 eV (0.6% of their mean size), and by at most 0.03."], "outcome": "The top is a saddle that was converged on DFT's forces, with a negative curvature along its mode. DFT relaxations from its two sides gave the structures before and after it. Those could stop at 0.05 eV/Å, so either may be a shelf and no true minimum.", "top_above_the_reactants_eV": {"rev-vdW-DF2": 0.53, "r²SCAN+rVV10": 0.51, "optB88-vdW": 0.62, "RPBE": 0.61, "range": "0.11 eV, 19% of their mean size (0.11 eV without RPBE)"}, "reaction_energy_eV": {"rev-vdW-DF2": -0.66, "r²SCAN+rVV10": -0.81, "optB88-vdW": -0.57, "RPBE": -0.64, "range": "0.24 eV, 36% of their mean size (0.24 eV without RPBE)", "signs": "agree"}, "rates": {"about": "By transition-state theory, at kT/h over the highest in free energy of the top and the two sides, with no tunnelling, diffusion or count of equivalent paths. Where two fragments meet, a constant is per site, and is to be multiplied by both coverages. The adsorbate's atoms vibrate harmonically on a rigid slab, with imaginary modes and those under 50 cm⁻¹ raised to that, which understates the entropy of what is loosely bound.", "°C": [200, 300, 400], "forward": {"rev-vdW-DF2_zero_point_change_to_the_top_eV": -0.08, "rev-vdW-DF2_prefactor_over_the_top_at_300_°C_per_s": "7.4e+12", "log10_rate_constant_per_s": {"rev-vdW-DF2": [8.0, 8.9, 9.6], "r²SCAN+rVV10": [8.2, 9.1, 9.7], "optB88-vdW": [7.0, 8.1, 8.9], "RPBE": [7.1, 8.2, 9.0], "range": [1.2, 1.0, 0.8], "range_without_RPBE": [1.2, 1.0, 0.8]}}, "backward": {"rev-vdW-DF2_zero_point_change_to_the_top_eV": 0.0, "rev-vdW-DF2_prefactor_over_the_top_at_300_°C_per_s": "2.8e+12", "log10_rate_constant_per_s": {"rev-vdW-DF2": [-0.2, 2.0, 3.6], "r²SCAN+rVV10": [-1.6, 0.9, 2.6], "optB88-vdW": [-0.2, 2.0, 3.6], "RPBE": [-0.9, 1.4, 3.1], "range": [1.4, 1.1, 1.0], "range_without_RPBE": [1.4, 1.1, 1.0]}}}, "in_rev-vdW-DF2": {"apart": {"CCHC(O)CHC*": "C to 3 Rh (×2); C to 1 Rh (×2)", "CHC*": "C to 3 Rh; C to 2 Rh", "CCHCO*": "C to 3 Rh; C to 1 Rh; C to 2 Rh"}, "along_the_path": {"before": {"eV_against_the_top_on_the_structures_mesh": -0.36, "parting_C2–C4_Å": 1.51, "bonded": "C to 3 Rh (×2); C to 2 Rh (×2); C to 1 Rh"}, "top": {"eV_against_the_top_on_the_structures_mesh": 0.0, "parting_C2–C4_Å": 1.89, "bonded": "C to 3 Rh (×2); C to 2 Rh; C to 1 Rh (×2)"}, "after": {"eV_against_the_top_on_the_structures_mesh": -0.88, "parting_C2–C4_Å": 2.85, "bonded": "C to 3 Rh (×2); C to 2 Rh (×2); C to 1 Rh"}}, "at_the_top": {"bonds_to_the_slab_Å": {"C1–Rh(s)": [2.02, 2.02, 2.02], "C2–Rh(s)": [2.21, 2.23], "C4–Rh(s)": [2.14], "C6–Rh(s)": [2.32], "C8–Rh(s)": [1.99, 1.99, 2.02]}, "own_bonds_Å": {"C1–C2": 1.42, "C2–H3": 1.1, "C2–C4": 1.89, "C4–O5": 1.21, "C4–C6": 1.49, "C6–H7": 1.1, "C6–C8": 1.43}, "bader_charge_e": -0.92, "bader_charges_e": {"C1": -0.31, "C2": -0.23, "H3": 0.11, "C4": 0.88, "O5": -1.06, "C6": -0.09, "H7": 0.09, "C8": -0.3}, "work_function_eV": {"clean": 5.15, "with_it": 5.43}, "d_band_centre_of_the_bonded_atoms_when_clean_eV": -1.77, "largest_move_of_a_slab_atom_Å": 0.2, "wavenumbers_cm-1": "454i 127 156 273 290 334 370 429 456 469 477 493 546 637 735 781 920 1040 1109 1157 1254 1641 2981 2988", "structure_Å": "C1 0.00 0.00 0.11; C2 -0.60 -0.85 1.07; H3 -0.99 -0.49 2.03; C4 0.47 -2.21 1.84; O5 0.10 -2.51 2.96; C6 1.81 -2.44 1.25; H7 2.57 -2.74 1.99; C8 2.24 -1.73 0.08; Rh(s) -1.20 0.66 -1.38; Rh(s) 0.94 -1.08 -1.32; Rh(s) 1.20 1.49 -0.53; Rh(s) -0.61 -2.85 0.11; Rh(s) -2.58 -1.08 0.06; Rh(s) 1.57 -4.42 0.07; Rh(s) 3.03 -2.80 -1.40; Rh(s) 3.39 -0.24 -0.57"}}, "run_times": ["a search for a fragment's poses with the learned potential PET-MAD (80 atoms): 673 s on 16 vCPUs (AMD EPYC).", "a search for a step's saddles with the learned potential PET-MAD (80 atoms): 794 s on 16 vCPUs (AMD EPYC).", "rev-vdW-DF2 search for a saddle and its ends in our DFT code, with the learned potential PET-MAD choosing the steps (80 atoms): 668 s on 16 vCPUs (AMD EPYC).", "rev-vdW-DF2 relaxation of a slab in our DFT code (72 atoms): 34 s on 16 vCPUs (AMD EPYC).", "rev-vdW-DF2 single point on a slab in our DFT code, with a search for lower electronic states, 3 runs (72 to 80 atoms): 25 to 363 s each on 16 vCPUs (AMD EPYC).", "r²SCAN+rVV10 single point on a slab in our DFT code, with a search for lower electronic states, 2 runs (72 to 80 atoms): 122 to 198 s each on 16 vCPUs (AMD EPYC).", "optB88-vdW single point on a slab in our DFT code, with a search for lower electronic states, 2 runs (72 to 80 atoms): 38 to 73 s each on 16 vCPUs (AMD EPYC).", "RPBE single point on a slab in our DFT code, with a search for lower electronic states, 2 runs (72 to 80 atoms): 29 to 47 s each on 16 vCPUs (AMD EPYC, Intel Xeon).", "searches for saddles and their ends with a learned potential, and not DFT (80 atoms): 36 s on one shared H100.", "rev-vdW-DF2 force constants of an adsorbate by finite differences in our DFT code, 2 runs (80 atoms): 783 to 988 s each on 16 vCPUs (AMD EPYC, Intel Xeon)."]}